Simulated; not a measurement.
{"formula": "CoBr2", "space_group": "P-3m1", "property": "relaxed structure and ground state", "method": {"name": "vdW-DF-cx", "program": "VASP 6.6.1", "in_general": "The crystal is relaxed with density functional theory in VASP, a plane-wave PAW code, using vdW-DF-cx, a nonlocal van der Waals functional, with spin. DFT starts from a learned potential's guess (PET-MAD or PET-OMat) where that lies near the starting structure, and from the starting structure too where the guess goes far. A few collinear magnetic orders are tried wherever a moment survives, and the relaxation keeps the starting symmetry unless such an order lowers it. All this is at 0 K, for perfectly ordered crystals, without zero-point energy, spin–orbit coupling or a Hubbard U. VASP gives the energies, forces and stresses, and our own optimiser moves the atoms and the cell, with the stress corrected for the finite cutoff.", "caveats": ["This functional's exchange is a GGA's, which makes a magnetic insulator's gap far too narrow, or closes it. In our test rev-vdW-DF2 gave NiCl₂ 1.0 eV, where HSE06 gave 4.2.", "The ground state's runs didn't search the filling of the open d or f shell, so a state of lower energy, perhaps with a gap, may have been missed."]}, "notes": ["This functional's exchange is a GGA's, which makes a magnetic insulator's gap far too narrow, or closes it. In our test rev-vdW-DF2 gave NiCl₂ 1.0 eV, where HSE06 gave 4.2."], "structure": {"cell": {"a": 3.654, "c": 5.996}, "sites": [["Co", "1a", 0, 0, 0], ["Br", "2d", "1/3", "2/3", 0.2392]], "relaxed_in": "vdW-DF-cx", "starting_structure": "a calculated one from the Materials Project", "before_relaxation": {"space_group": "P-3m1", "cell": {"a": 3.743, "c": 6.413}, "sites": [["Co", "1a", 0, 0, 0], ["Br", "2d", "1/3", "2/3", 0.222]]}}, "values": {"volume_Å3_per_atom": 23.11, "density_g_per_cm3": 5.24, "formation_energy_eV_per_atom": -0.259, "band_gap_eV": 0.09, "least_direct_gap_eV": 0.09, "magnetic_order": "antiferromagnetic", "net_spin_moment_μB_per_formula_unit": 0.0, "largest_atomic_spin_moment_μB": 2.42}, "measured": ["Measured at an unlisted temperature: a = 3.728 Å and c = 6.169 Å (Wilkinson et al., Physical Review, 1959; COD 9016149). The relaxed volume is 6.6% smaller. Only the cell is compared, since that entry's coordinates are uncertain."], "notes_on_the_results": {"notes": ["Relaxed CoBr₂: space group P-3m1, 3 atoms in the primitive cell, 23.11 Å³ per atom, 5.24 g/cm³", "Neighbours: Co has 6 Br at 2.55 Å [CoBr₆ octahedron]. Br has 3 Co at 2.55 Å. The shortest Co–Co distance is 3.65 Å.", "The strongest bonds, judged by their lengths, form layers, and the shortest contact between those is Br–Br at 3.77 Å.", "Formation energy: −0.259 eV per atom, from ferromagnetic hcp Co (space group P6_3/mmc) and solid Br₂ (space group Cmce).", "Magnetism: antiferromagnetic, with no net moment. Spins are parallel out to 3.65 Å, and opposed in all of the Co–Co pairs at 6.00 Å and in none at 6.33 Å. The spins form alternating (001) layers, 6.0 Å apart. The moments within atomic spheres, whose radii are about 0.4 of each atom's shortest bond and so grow with it, are Co ±2.42, Br ±0.18 μB.", "This is the lowest state found from seven collinear starts. On the structure relaxed from parallel spins, rougher runs with fewer k-points give the states these energies in meV per Co, by the share of Co–Co pairs that are opposed: this order (none at 3.66 Å, all at 6.09 Å and none at 6.34 Å), −11.4; parallel, 0; 2/3 at 3.66 Å, all at 6.09 Å and 1/3 at 6.34 Å, +3.3; 2/3 at 3.66 Å, none at 6.09 Å and 1/3 at 6.34 Å, +4.4. With each relaxed and with the full k-points, this state lies 12.6 meV per Co below parallel spins. The list leaves out further states, from +10.3 up.", "The Co ions lie on a symmetry axis with their d level partly filled, and no run started from a Jahn–Teller distortion that alternates from ion to ion. So vdW-DF-cx could have missed a gap that needs such a distortion, or an order of the orbitals or charges.", "Band gap (vdW-DF-cx): 0.09 eV, direct. That is in the zone of the magnetic cell, which is twice as large as the crystal's primitive cell and folds its bands."]}, "run_times": {"this_calculation": ["VASP, vdW-DF-cx single point, 13 runs: from 18 s (3 atoms, 144 k-points, light settings) to 2.5 min (12 atoms, 48 k-points, spin-polarised, light settings) on 16 vCPUs, summing to 13 min.", "The learned potential PET-OMat, finite-difference Hessian to precondition DFT's relaxation, 10 runs: from 8 s (3 atoms) to 10 s (12 atoms) on 4 vCPUs (AMD EPYC), summing to 92 s.", "VASP, vdW-DF-cx relaxation, 10 runs: from 68 s (3 atoms, 450 k-points, 3 steps) to 44 min (12 atoms, 576 k-points, spin-polarised, 3 steps) on 16 vCPUs, summing to 2.0 h.", "VASP, vdW-DF-cx single point with band energies (6 atoms, 1,152 k-points, bands at 145 k-points, spin-polarised): 2.9 min on 16 vCPUs (AMD EPYC).", "Together these used 36 vCPU-hours."]}}